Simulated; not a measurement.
{"formula": "TlPd3O4", "space_group": "Fm-3m", "property": "lattice thermal conductivity", "of": {"temperature_K": 600}, "method": {"name": "the phonons' Boltzmann equation with three-phonon, four-phonon and isotope scattering, and wave-like tunnelling between branches, on forces from r²SCAN", "program": "The DFT code, phono3py 4.13 and FourPhonon 1.3, with our own scripts for the force constants", "known_error": "In our test of r²SCAN near 300 K on 44 crystals that are bonded in three dimensions, it lay typically 13% above single crystals' measured values and 50% above polycrystals', and one in ten was off by a factor of 2."}, "notes": ["The crystal is taken as perfectly ordered, and any mixing of its elements on one kind of site, as in a solid solution, would usually lower the conductivity, and greatly if their masses differ widely.", "The conductivity is a mean over directions, for the perfect lattice as it is at 0 K, whether or not that survives to this temperature.", "The force constants were fitted to the forces in 40 randomly displaced supercells, with Born charges found by perturbation theory with r²SCAN.", "The strongest bonds set the cubic forces' share, which says little of a loosely held atom.", "The carriers' medians are weighted by the heat that each mode carries, and that of the free path needn't be the product of the other two. These medians follow whichever modes still carry the heat, so more scattering can raise them.", "Branches are counted from the lowest at each wavevector.", "The phonons' mesh has 343 wavevectors, and a listed mode's share of the heat is that of all its equivalent wavevectors together. The modes nearest Γ also stand for the longer waves that the mesh misses, so their shares, and those of the lowest frequencies, depend on the mesh. The four-phonon rates are sampled at random, so the lifetime and share of a mode that is scattered mostly that way can be far off.", "Tunnelling between branches is in the conductivity, and is left out of the shares of the heat and of the medians.", "An element's sites are numbered in the order in which the structure lists them.", "Wavevectors q are in the reciprocal axes of the conventional cell.", "The vibrations are calculated without spin–orbit coupling, which can shift them with such heavy atoms.", "The remaining notes are on the crystal's structure and ground state.", "In our tests on compounds of Rh, Ir, Pd, Pt or Au with oxygen or a halogen, the gap in r²SCAN was typically 30 to 50% narrower than HSE06's, which may itself be too wide.", "With spin–orbit coupling a gap in r²SCAN is usually too narrow, so it needn't be nearer the real one than the gap without."], "caution": "Some of these results are doubtful; see the notes after them.", "values": {"conductivity_W_per_m_K": 5.2, "isotopically_pure_conductivity_W_per_m_K": 5.5, "conductivity_in_100_nm_grains_W_per_m_K": 4.3, "frequency_below_which_heat_is_carried_in_100_nm_grains_cm-1": {"50%": 106, "90%": 406}, "percent_of_heat_by_the_lowest_three_branches_in_100_nm_grains": 5, "lattice_thermal_diffusivity_mm2_per_s": 1.9, "isochoric_heat_capacity_MJ_per_m3_K": 2.77, "heat_carriers": {"median_free_path_nm": 12, "median_speed_km_per_s": 1.9, "median_lifetime_ps": 7.4, "percent_of_heat_capacity_that_carries_half_the_heat": 4.2}, "frequency_below_which_heat_is_carried_cm-1": {"50%": 97, "90%": 262}, "percent_of_heat_by_frequency_cm-1": {"0 to 50": 17, "50 to 100": 36, "100 to 150": 15, "150 to 200": 12, "200 to 250": 8, "250 to 300": 2, "300 to 350": 0, "350 to 400": 1, "400 to 450": 4, "over 450": 5}, "percent_of_heat_by_branch": {"1": 3, "2": 4, "3": 1, "4": 15, "5": 14, "6": 18, "7 to 48": 46}, "modes_that_carry_the_most_heat": [{"branch": 6, "at": "q = (3/7, 1/7, 1/7)", "equivalent_wavevectors": 24, "frequency_cm-1": 85, "speed_km_per_s": 4.5, "lifetime_ps": 11, "percent_of_heat": 7.0}, {"branch": 4, "at": "q = (3/7, 1/7, 1/7)", "equivalent_wavevectors": 24, "frequency_cm-1": 41, "speed_km_per_s": 2.3, "lifetime_ps": 22, "percent_of_heat": 4.0}, {"branch": 6, "at": "q = (2/7, 2/7, 0)", "equivalent_wavevectors": 12, "frequency_cm-1": 74, "speed_km_per_s": 4.7, "lifetime_ps": 7.4, "percent_of_heat": 3.0}, {"branch": 4, "at": "q = (5/7, 3/7, 1/7)", "equivalent_wavevectors": 48, "frequency_cm-1": 67, "speed_km_per_s": 1.9, "lifetime_ps": 12, "percent_of_heat": 2.8}, {"branch": 5, "at": "q = (5/7, 3/7, 1/7)", "equivalent_wavevectors": 48, "frequency_cm-1": 70, "speed_km_per_s": 2.0, "lifetime_ps": 12, "percent_of_heat": 2.7}, {"branch": 1, "at": "q = (1/7, 1/7, 1/7)", "equivalent_wavevectors": 8, "frequency_cm-1": 17, "speed_km_per_s": 1.4, "lifetime_ps": 76, "percent_of_heat": 2.5}, {"branch": 2, "at": "q = (1/7, 1/7, 1/7)", "equivalent_wavevectors": 8, "frequency_cm-1": 17, "speed_km_per_s": 1.4, "lifetime_ps": 76, "percent_of_heat": 2.5}, {"branch": 5, "at": "q = (2/7, 2/7, 0)", "equivalent_wavevectors": 12, "frequency_cm-1": 37, "speed_km_per_s": 2.2, "lifetime_ps": 26, "percent_of_heat": 2.5}], "heat_capacity_weighted_anharmonic_linewidth_percent_of_frequency": 2.6, "that_linewidth_without_four_phonon_scattering_percent": 0.7, "cubic_forces_at_classical_thermal_displacements_percent_of_harmonic": 20, "four_phonon_percent_of_heat_carrying_phonons_scattering": 17, "tunnelling_percent_of_conductivity": 5}, "structure": {"cell": {"a": 9.621}, "sites": [["Tl", "4a", 0, 0, 0], ["Tl", "4b", 0.5, 0.5, 0.5], ["Pd", "24d", 0, 0.25, 0.25], ["O", "32f", 0.1418, 0.1418, 0.1418]], "relaxed_in": "r²SCAN", "starting_structure": "a calculated one from the Materials Project"}, "ground_state": {"method": "r²SCAN", "program": "dft", "energy_above_hull_meV_per_atom": 0, "magnetic_order": "none"}, "notes_on_the_results": {"notes": ["The conductivity would be 34% higher without four-phonon scattering, and 1% higher in the relaxation-time approximation. The rise without four-phonon scattering is more than those collisions' share suggests, partly since it rests on modes with little other scattering, which are sampled coarsely.", "Our own correction for the longest sound waves, which phono3py's mesh samples poorly, gives 6% of the conductivity.", "The grains' walls are taken to scatter every phonon. The conductivity in grains includes 0.29 W/(m K) of tunnelling, which was calculated again with the walls' scattering added to the modes' widths.", "Tunnelling isn't calculated again for the mean values without four-phonon scattering and with one isotope of each element, but is held at 0.28 W/(m K).", "By the fitted force constants, the lowest optical mode at Γ is 23 cm⁻¹, with 86% of its kinetic energy on Tl (83% on Tl2) and 11% on Pd; and the lowest mode of the waves that double the cell, at L, is 24 cm⁻¹, moving the atoms mostly across the wavevector, with 100% of its kinetic energy on Tl (100% on Tl2). Under 40 cm⁻¹ the fit can be off by tens of cm⁻¹, and can hide a weak instability. A mode can be low because its atoms are heavy, so these shares needn't show which atom is held most loosely.", "A separate calculation of its harmonic spectrum, by frozen waves, found no imaginary mode at its own wavevectors."]}, "run_times": {"this_property": ["Drawing of randomly displaced supercells: 1 s on 4 vCPUs (AMD EPYC).", "r²SCAN single point, 44 runs: from 9 s (48 atoms, 9 k-points) to 30 s (48 atoms, 32 k-points) on 16 vCPUs (AMD EPYC), summing to 14 min.", "r²SCAN DFPT permittivity and Born charges with their ground state (16 atoms, 4×4×4 k-mesh, further k-points of its own for the field's response): 15 s on 16 vCPUs (AMD EPYC).", "phono3py and FourPhonon, phonon Boltzmann transport with three-phonon scattering and randomly sampled four-phonon processes, after a fit of force constants to given forces (16 atoms, 343 three-phonon q-points): 41 s on 16 vCPUs (AMD EPYC).", "Together these used 3.9 vCPU-hours."]}}